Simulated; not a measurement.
{"formula": "VS2Br2", "space_group": "P-1", "property": "electric field gradients and quadrupole couplings", "method": {"name": "r²SCAN+rVV10", "program": "dft", "known_error": "In our tests on 74 crystals, none a known magnet or with a U, 83 quadrupole couplings lay typically 10% from the measured ones, but small ones can be far off, and in four salts with nearly degenerate d orbitals Fe's Mössbauer splittings were mostly 1.6 to 3 times too large."}, "notes": ["The gradients are for atoms at rest. Vzz is the tensor's principal value of largest size. A coupling is the size of eQVzz/h, for the isotope's tabulated quadrupole moment Q (Stone, IAEA, INDC(NDS)-0833, 2021). A site's number counts its element's sites in the structure's order.", "The gradients are those of the magnetic state, whose order, uneven filling of the orbitals or slight distortion can give a site a gradient or an asymmetry that the structure's symmetry forbids. Where it makes a site's atoms differ, the largest is given. An NQR line leaves out the hyperfine field of that order, which would split it.", "The remaining notes are on the crystal's structure and ground state.", "Without a U, the gap in r²SCAN+rVV10 of a compound with moments on an open d shell can be several times too narrow.", "r²SCAN+rVV10 can choose the wrong magnetic order, or give one to a crystal that really has none."], "values": {"sites": {"V": {"Vzz_1e21_V_per_m2": 5.26, "asymmetry": 0.07, "isotope": "51V", "quadrupole_coupling_size_MHz": 6.61, "highest_NQR_line_MHz": 1.42}, "S1": {"Vzz_1e21_V_per_m2": 15.6, "asymmetry": 0.06, "isotope": "33S", "quadrupole_coupling_size_MHz": 26.2, "highest_NQR_line_MHz": 13.1}, "S2": {"Vzz_1e21_V_per_m2": 16.3, "asymmetry": 0.03, "isotope": "33S", "quadrupole_coupling_size_MHz": 27.4, "highest_NQR_line_MHz": 13.7}, "Br1": {"Vzz_1e21_V_per_m2": -27.1, "asymmetry": 0.76, "Vzz_axis": "at 88° to its shortest bond (to V)", "isotope": "79Br", "quadrupole_coupling_size_MHz": 203, "highest_NQR_line_MHz": 111}, "Br2": {"Vzz_1e21_V_per_m2": -26.6, "asymmetry": 0.78, "Vzz_axis": "at 89° to its shortest bond (to V)", "isotope": "79Br", "quadrupole_coupling_size_MHz": 199, "highest_NQR_line_MHz": 109}}}, "structure": {"cell": {"a": 6.498, "b": 6.508, "c": 7.081, "alpha": 88.58, "beta": 112.66, "gamma": 120.31}, "sites": [["V", "2i", 0.1347, 0.3681, 0.0013], ["S", "2i", 0.1455, 0.5602, 0.297], ["S", "2i", 0.2012, 0.7363, 0.883], ["Br", "2i", 0.2397, 0.0829, 0.2343], ["Br", "2i", 0.3453, 0.3282, 0.7662]], "relaxed_in": "r²SCAN+rVV10", "starting_structure": "a calculated one, made by putting other elements into a structure from the Materials Project or the Crystallography Open Database and relaxing it with the learned potential PET-OMat"}, "ground_state": {"method": "r²SCAN+rVV10", "program": "dft", "energy_above_hull_meV_per_atom": 26, "magnetic_order": "antiferromagnetic"}, "notes_on_the_results": {"notes": ["By Löwdin's projections, Br1's p orbital along the axis of Vzz holds 1.94 electrons, and the two across it 1.71 each on average; Br2's p orbital along the axis of Vzz holds 1.94 electrons, and the two across it 1.71 each on average. These counts move charge from anions to cations, so they compare only between sites with like neighbours, and to about 0.03 electron. In our tests such counts followed large changes of a gradient, but not always those of about 10%."]}, "run_times": {"this_property": ["r²SCAN+rVV10 single point with electric field gradients (10 atoms, 180 k-points, spin-polarised): 64 s on 16 vCPUs (Intel Xeon).", "r²SCAN+rVV10 single point (10 atoms, 180 k-points, spin-polarised): 80 s on 16 vCPUs (Intel Xeon).", "Together these used 38 vCPU-minutes."]}}